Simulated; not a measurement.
{"film": "amorphous Ga–Zn oxide (Ga:Zn = 5:1)", "defect": "one added H", "series": "Added H atoms in amorphous Ga–Zn oxide (Ga:Zn = 5:1), from site to site", "method": "Plane-wave PAW DFT in our DFT code, at the one k-point (¼, ¼, ¼) and at the film's own fixed lattice. r²SCAN found the structures, with the middle of a smooth cutoff at 330 eV in the searches and then at 540 eV. HSE06, DD-PBE0 and HISS are single points at those structures, at 510 eV. DD-PBE0 has 1/ε∞ = 0.309 of exact exchange, by the film's calculated ε∞, and HISS is a double range-separated hybrid. An even number of electrons was relaxed without spin, and then tested for a lower magnetic state in r²SCAN, but in the hybrids only at saddles with a narrow gap. \"HSE06, relaxed\" is no single point, but has each structure converged again in HSE06. At each charge DFT relaxed starting structures about the site, and for a full shell that stayed there a learned potential proposed more. The lowest form at the site was taken, which needn't be the lowest in the cell. Where hops were searched, it then settled, step by step, into any lower minimum that it reaches with its electrons kept, either over less than 0.2 eV or, if that minimum is no hop away, by a way no higher than its lowest hop. Values are for the settled form unless they say otherwise. H was searched throughout one sphere, of radius 3.5 Å about an O, so its forms lie at different places. At +1 it's a hydroxyl. At −1 it was searched as H⁻ on metal, and separately as a hydroxyl beside two electrons that metals trap within 4.2 Å of the H, and a level takes the lower of those in each method unless it says otherwise. That second search mostly began by drawing two metals together as the O between them made way. It had no learned potential, hops or settling, so how fast its form arises is unknown, and charge 0 wasn't started from it. A formation energy has the Fermi level at the conduction edge, counts O from ½O₂ and H from ½H₂ at rest, and has Kumagai and Oba's correction for a charge's images. A level (q/q′) is the Fermi level at which those charges tie. Levels are counted from the same method's conduction edge in the perfect cell, with its atoms at rest, so a negative one is in the gap and a positive one in the band. That edge is at Γ, from a 2×2×2 mesh. Electrons that spread over more than a quarter of the atoms are the band's, and give no value. Atoms' shares and charges, lengths and harmonic wavenumbers are r²SCAN's. A free energy adds the ideal gas and three modes for each atom that comes or goes, and no other change in the film's vibrations or edges. To see whether the glass itself had relaxed, each full shell's form was undone, with any missing O put back in the best of up to 25 holes. A form one hop away wasn't, and may include such a gain. It's the end of one of the lowest few hops, and others may end lower. In, Ga and Zn count as bonded to O within 2.65, 2.35 and 2.5 Å, and to H within 2.45, 2.2 and 2.25. A bond to O is broken or made if it passes that by 0.15 Å on both sides. Coordinates are in Å from the O, the vacant site, the H or the middle of two H.", "film's_making": "The film is modelled by 8 cubic, periodic and stoichiometric cells of 174 atoms, with no surface and no hydrogen of their own. A learned potential cooled each from a melt, at 10 K/ps from 1,900 to 700 K, at no pressure. r²SCAN relaxed the cells to zero pressure, though a cube keeps a shear stress of about 1 GPa, and aged them: it put a vacancy (neutral, and +2) or a proton at each O, or a hydride beside each metal atom, relaxed, undid that and relaxed again, and kept any form that was over 0.04 eV lower with no O–O or metal–metal bond. A wider search can still find lower ones. A sputtered or ALD film isn't made so, and its structure may differ.", "known_errors": "At 34 sites r²SCAN's search was repeated with twice the effort and another seed. Of their 60 forms, 49 kept their energy within 0.05 eV. Seven came out lower, by up to 0.4 eV (about 30% of r²SCAN's gap), and four higher, by up to 0.75. Forms in five compositions were relaxed again in cells eight times as large, in r²SCAN at the lower cutoff and with no new search. Some bare vacancies then gave their electrons to the band, and fell by 0.4 to 1.5 eV (30% of r²SCAN's gap or more), so the small cell can hold forms that a film wouldn't. They were all three neutral ones whose filled level lay within 0.3 eV of the conduction edge, three of 13 from there to 0.7, and seven of nine at +1 within 0.6, but none of 13 deeper forms. With electrons kept at the defect, 39 levels moved by 0.05 eV (root mean square; 4% of that gap), and 81 formation energies by 0.06, but 20 others, in which more than five atoms move over 0.5 Å, by 0.18 (15%). At the same structures, 16 r²SCAN levels differed in VASP by 0.04 eV, and 40 formation energies by 0.07 (root mean squares; 3 and 5% of the gap). From each method's conduction edge, 29 levels lay on average 0.57 eV higher in r²SCAN than in the RPA with G₀W₀'s edge, and 0.40 higher in HSE06 (19 and 14% of G₀W₀'s gap). DD-PBE0's and HISS's differed from the RPA's by 2 and 5% of it (root mean squares), though their gaps are 17% wider. Those tests were made before the hydroxyl was searched at −1. With about twice the starts its energy stayed within 0.05 eV at 17 of 24 sites, fell at six, by up to 0.3 eV (about 25% of r²SCAN's gap), and rose at one, by 0.4. A site then also starts from the whole cell's other minima, which lowered about one in eight, by a median of 0.3 eV and up to 1.2. Others may be missed by as much. In cells eight times as large, 20 forms with two electrons trapped beside one H were relaxed again too. Five of the nine whose filled level lay over r²SCAN's conduction edge or within 0.3 eV of it gave them to the band, but none of 11 deeper ones. With their electrons kept, their levels moved by 0.05 eV (root mean square; 3% of r²SCAN's gap). With the hydroxyl, 13 r²SCAN levels differed in VASP by 0.02 eV (2% of the gap), and 11 lay on average 0.57 eV over the RPA's, HSE06's 0.36 over, DD-PBE0's 0.04 under and HISS's 0.06 over (19, 12, 1 and 2% of G₀W₀'s gap). The correction for images puts its whole charge at the H, which by a model of two point charges lowers its level by about 0.02 eV.", "lab_check": "We found no measured thermodynamic level or formation energy of this defect in an amorphous film, so those and their trends with composition are unchecked. r²SCAN and HSE06 make H a shallow donor in crystalline ZnO, In₂O₃ and β-Ga₂O₃, as H or muonium is observed to be, while DD-PBE0 and HISS put its (+1/−1) level 0.3 eV under β-Ga₂O₃'s conduction edge. In dense amorphous InGaZnO₄ each method makes the lowest H⁺ stabler than the lowest H⁻ up to the conduction edge, in all eight cells, and in HSE06 no neutral atom was stable at any of 58 sites, as measured carriers and muons imply. A hydroxyl beside two trapped electrons, which was searched after that check, is stabler than the cell's lowest H⁺ at the edge in one of them in DD-PBE0 and HISS, and in none in r²SCAN or HSE06. With no bar set, H⁻'s filled level there (at the 50 or so sites where it stood out from the valence band) was on average 27% shallower in HSE06 than a measured state that grows with H but may be OH's, and 3 to 6% deeper in HISS and DD-PBE0. Five of hydrogen's harmonic wavenumbers in crystalline ZnO and In₂O₃ were 5.3% from measured ones in r²SCAN (root mean square, with the stretches' anharmonicity taken out), which just misses our bar of 5%. HSE06's gap of amorphous InGaZnO₄ is 21% under measured ones, and DD-PBE0's and HISS's are 8 to 9% over.", "cell": {"atoms": "Ga60 Zn12 O102", "side_Å": 12.89, "film's_density_g/cm³": 5.2}, "site": "cell 2, site 161, an O that was chosen at random, apart from its cell's others", "cell's_gap_eV": {"r²SCAN": 2.14, "HSE06": 3.33, "DD-PBE0": 4.63, "HISS": 4.25, "HSE06, relaxed": 3.37}, "calculated_static_permittivity_in_the_correction": 11.0, "charges": [{"charge": "+1", "starting_structures": "63, of which 14 went to another place or bonding", "hydrogen_is": "a hydroxyl", "hydrogen": [{"nearest_O_Å": 0.969, "next_O_Å": 2.11, "between_those_O_Å": 2.63, "nearest_O's_metals": "Zn at 1.98 Å (5 O), Ga at 2.11 Å (5 O), Ga at 2.18 Å (5 O)", "Bader_charge_e": 0.59}], "from_the_chosen_site_Å": 2.04, "film's_change": {"furthest_move": "O by 0.73 Å", "move_over_0.5_Å": "1 O", "bonds_broken": "1 Ga–O", "bonds_made": "1 Ga–O"}, "atoms_within_3.5_Å_xyz": "H 0.00 0.00 0.00; O -0.28 -0.16 0.91; O 0.50 -1.80 -0.98; Ga 0.45 -2.14 0.92; Zn -1.90 0.95 1.19; Ga 1.32 0.59 2.19; O 2.12 1.56 0.80; O 1.73 -1.25 1.98; O 1.49 1.01 -2.33; O -2.94 0.13 -0.43; Ga 2.78 0.97 -0.84; O -1.15 2.26 -1.79; Ga -0.92 -2.07 -2.21; O -0.27 1.80 2.62; Ga -2.47 0.93 -2.02; O 3.10 -0.85 -1.05", "H's_wavenumbers_cm⁻¹": [3684, 936, 707], "formation_energy_eV": {"r²SCAN": -0.09, "HSE06": 0.17, "DD-PBE0": 0.7, "HISS": 0.55, "HSE06, relaxed": 0.2}, "of_which_the_images'_correction_in_r²SCAN_eV": 0.19}, {"charge": "0", "searched_without": "any start from the hydroxyl beside trapped electrons, which with one electron may be a form too, and the lowest", "starting_structures": "2, of which 1 trapped their charge elsewhere in the film and 1 gave electrons to the conduction band", "no_form": "r²SCAN found none here, and the hybrids weren't tried."}, {"charge": "−1", "searched_as": "H⁻ on metal", "starting_structures": "45, of which 13 went to another place or bonding and 7 gave electrons to the conduction band", "hydrogen_is": "H on metal", "hydrogen": [{"nearest_O_Å": 2.463, "its_metals": "Ga at 1.57 Å (3 O), Ga at 2.10 Å (4 O)", "Bader_charge_e": -0.44}], "from_the_chosen_site_Å": 3.03, "film's_change": {"furthest_move": "O by 1.62 Å", "move_over_0.5_Å": "4 O, 2 Ga and 1 Zn", "bonds_broken": "3 Ga–O and 1 Zn–O", "bonds_made": "3 Ga–O and 1 Zn–O"}, "atoms_within_3.5_Å_xyz": "H 0.00 0.00 0.00; Ga 0.89 -0.41 -1.23; Ga -0.29 2.05 0.35; O 0.91 1.57 1.67; O -0.15 2.28 -1.45; O 1.61 -2.05 -0.80; O -0.14 -0.32 -2.76; O -2.58 -1.10 -0.09; O -1.95 1.78 1.10; O 2.23 0.78 -1.67; O -0.28 -2.22 1.90; Ga 1.31 -2.49 1.00; Ga -1.67 -2.56 0.71; O 2.36 -1.22 1.83; Zn -1.23 1.27 -2.73; Ga -3.18 0.39 0.89; Ga 2.25 0.53 2.52", "H's_wavenumbers_cm⁻¹": [1873, 832, 685], "formation_energy_eV": {"r²SCAN": 0.83, "HSE06": 0.63, "DD-PBE0": 0.05, "HISS": 0.2, "HSE06, relaxed": 0.6}, "of_which_the_images'_correction_in_r²SCAN_eV": 0.09}, {"charge": "−1", "searched_as": "a hydroxyl beside two trapped electrons", "starting_structures": "84, of which 28 went to another place or bonding, 2 gave electrons to the conduction band and 5 trapped their charge elsewhere in the film", "hydrogen_is": "a hydroxyl", "hydrogen": [{"nearest_O_Å": 0.969, "next_O_Å": 2.3, "between_those_O_Å": 3.27, "nearest_O's_metals": "Zn at 1.95 Å (5 O), Ga at 1.96 Å (5 O)", "Bader_charge_e": 0.58}], "trapped_electrons": {"of_the_highest_filled_level": "Ga with 3 O has 29% (and gains 0.90 e), Ga with 4 O has 11% (and gains 0.29 e)", "closest_of_those_metals": "Ga–Ga at 2.54 Å, against 3.32 in the perfect film"}, "from_the_chosen_site_Å": 2.77, "film's_change": {"furthest_move": "Ga by 1.52 Å", "move_over_0.5_Å": "2 Ga, 6 O and 1 Zn", "bonds_broken": "5 Ga–O and 2 Zn–O", "bonds_made": "4 Ga–O"}, "atoms_within_3.5_Å_xyz": "H 0.00 0.00 0.00; O -0.76 -0.60 0.09; O 1.65 1.54 -0.44; Zn -2.27 0.59 0.44; Ga 0.02 -2.40 0.16; O 1.34 -1.64 1.34; O -1.32 1.80 1.73; O 0.16 -2.20 -1.78; Ga 0.62 -0.54 2.74; Ga 2.40 0.58 -1.81; O 1.12 0.56 -3.25", "H's_wavenumbers_cm⁻¹": [3667, 1076, 539], "trapped_electrons'_Kohn–Sham_level_eV": {"r²SCAN": -0.45, "HSE06": -1.11, "DD-PBE0": -2.23, "HISS": -1.69, "HSE06, relaxed": -1.2}, "formation_energy_eV": {"r²SCAN": 0.89, "HSE06": 0.62, "DD-PBE0": 0.06, "HISS": 0.23, "HSE06, relaxed": 0.56}, "of_which_the_images'_correction_in_r²SCAN_eV": 0.07, "relaxed_at_+1,_in_r²SCAN_at_the_lower_cutoff": {"over_the_form_given_at_+1_eV": 0.87, "film's_furthest_atom_from_its_first_place_Å": 1.37}}], "level_(+1/−1)_from_the_conduction_edge_eV": {"r²SCAN": 0.46, "HSE06": 0.22, "DD-PBE0": -0.33, "HISS": -0.18, "HSE06, relaxed": 0.18}, "that_level_with_each_form_at_−1_eV": {"searched as H⁻ on metal": {"r²SCAN": 0.46, "HSE06": 0.23, "DD-PBE0": -0.33, "HISS": -0.18, "HSE06, relaxed": 0.2}, "searched as a hydroxyl beside two trapped electrons": {"r²SCAN": 0.49, "HSE06": 0.22, "DD-PBE0": -0.32, "HISS": -0.16, "HSE06, relaxed": 0.18}}, "stable_charge_at_the_conduction_edge,_before_any_hop": {"r²SCAN": "+1", "HSE06": "+1", "DD-PBE0": "−1", "HISS": "−1", "HSE06, relaxed": "+1"}, "those_methods_agree_on_it": false, "notes": ["In the first form at −1, the film doesn't go back once the defect is undone, but in r²SCAN stays 1.61 eV over where it began.", "In the second form at −1, the film doesn't go back once the defect is undone, but in r²SCAN stays 0.56 eV over where it began."], "note_on_the_runs": "A run of rough relaxations has up to four, with the time of all and the steps of the longest.", "run_times": ["rough r²SCAN relaxations of a search, in our DFT code, 58 runs (174 to 175 atoms): 88 to 2,470 s each on 4 vCPUs (AMD EPYC, AMD EPYC 9755, Intel Xeon).", "relaxations with a learned potential, and not DFT, 2 runs (175 atoms): 6 to 7 s each on one shared H100.", "r²SCAN relaxation and single point, in our DFT code, 7 runs (174 to 175 atoms): 155 to 355 s each on 8 vCPUs (AMD EPYC, AMD EPYC 9755, Intel Xeon).", "single points in HSE06, DD-PBE0, HISS, with the search for lower states, in our DFT code, 3 runs (175 atoms): 39 to 49 s each on one H100.", "HSE06 relaxation and single point, in our DFT code, 3 runs (175 atoms): 21 to 31 s each on one H100.", "r²SCAN force constants by finite differences, in our DFT code, 3 runs (175 atoms): 291 to 787 s each on 8 vCPUs (AMD EPYC 9755, Intel Xeon).", "the molecule H₂ in each method, in our DFT code (2 atoms): 41 s on one H200.", "single points in HSE06, DD-PBE0, HISS, with the search for lower states, in our DFT code (174 atoms): 733 s on 16 vCPUs (AMD EPYC).", "HSE06 relaxation and single point, in our DFT code (174 atoms): 529 s on 16 vCPUs (Intel Xeon).", "single points in r²SCAN, HSE06, DD-PBE0, HISS, with the search for lower states, in our DFT code (174 atoms): 7,914 s on 32 vCPUs (Intel Xeon).", "single points in HSE06, with the search for lower states, in our DFT code (174 atoms): 40 s on one H100."]}